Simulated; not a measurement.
{"material": "amorphous SiO₂/largely crystalline HfO₂ with an oxide layer of 50% Eu and 50% La", "family": "dipole layers between amorphous silica and largely crystalline hafnia", "design": {"dopant": "La", "codopant": "Eu", "share": 50}, "added_cations_1e14_per_cm2": {"Eu": 3.63, "La": 3.63}, "method": "Learned potentials made this structure. NEP89 quenched the two films, and PET-MAD relaxed them, and then, with every mass set to 25 u, melted the middle of the stack at 5000 K, held it at 3200 K for 4.5 ps, cooled it to 1400 K in 9 ps and then to 100 K, and relaxed it. r²SCAN in VASP at 420 eV (PAW, Γ point, dipole correction) then relaxed it for up to 12 steps, towards 0.12 eV/Å. Atoms tagged 0 stayed where the potentials put them, and those tagged 2 moved as one body. A threshold shift is the vacuum step of a blank, which is the same stack with a layer of HfO₂, less this stack's. The learned potential is poor for open 4f shells, so it melted Y in place of Eu, and only the DFT relaxation tells the two apart. There Eu is trivalent, with its 4f electrons held in the core, so their levels are left out of the gap. Our DFT code has no PAW file of Eu, Gd or Yb with 4f in the core, so VASP calculated these cells. The undoped ones are our DFT code's.", "check_against_measurements": "This method missed its check: for six elements, differences between mean shifts were 0.32 V off, where 0.25 was allowed and predicting no change gives 0.44. That supports a large change's direction, and not its size. The other quantities are unchecked. No measured shift was compared for Eu.", "limits": "There is no silicon channel, gate metal or fixed charge, and the layer was put at the interface by hand. The potentials have no explicit long-range electrostatics. PET-MAD's energies favour large dipoles more than r²SCAN's do, so it probably exaggerates differences between layers. The slab's free faces can set its gap. The melt's height is fixed by an assumed volume for each oxide, which the added thickness mostly repeats.", "note": "This is one small glass. Its step scatters from glass to glass by 0.6 to 1.2 V, depending on the layer, so only the mean of many is a prediction. A state's shares are of its weight inside VASP's PAW spheres, and another division would give other shares.", "zero_of_the_shifts": "The blank only adds HfO₂ to HfO₂, which should shift nothing, yet its vacuum step lies 0.26 ± 0.05 V from that of the stack with no layer, for an unknown cause. So the zero of these shifts is unsure by about that much, and those from the blank were mostly more negative than the measured ones.", "threshold_shift_of_all_cells_V": {"mean": -0.536, "standard_error": 0.068, "cells": 127, "mean_from_the_stack_with_no_layer": -0.275}, "r2SCAN": {"vacuum_step_hafnia_less_silica_eV": -1.428, "slab_gap_eV": 4.032, "highest_filled_state_shares": {"Si": 0.0, "O": 0.94, "Hf": 0.06, "Eu": 0.0, "La": 0.0}, "lowest_empty_state_shares": {"Si": 0.0, "O": 0.08, "Hf": 0.23, "Eu": 0.02, "La": 0.66}, "threshold_shift_V": -0.505, "largest_force_left_eV_per_angstrom": 0.207, "dopants": {"Eu": {"effective_coordination_number": 5.13, "oxygen_bond_angstrom": 2.338, "share_of_its_oxygens_on_Si": 0.11, "share_of_its_oxygens_on_Hf": 0.83}, "La": {"effective_coordination_number": 5.09, "oxygen_bond_angstrom": 2.407, "share_of_its_oxygens_on_Si": 0.44, "share_of_its_oxygens_on_Hf": 0.61}}, "Si_O_Si_bridges": 41, "oxygens_on_one_Si": 14, "O_O_bonds": 0}, "structure_from_the_learned_potentials": {"cell_angstrom": [10.5, 10.5, 30.0], "elements": "Si O O O O Si Si O O O Si O Si O O Si Si O Si Si O O O O O O O Si O O Si O O O O O O O Si O Si Si O O Si O Si O O O O Si O O O O Si O O O Si O O Si O O Si O O Si Si Si O Hf Hf O O O O O O O O Hf O Hf O O O O O Hf O Hf O Hf O O O O O Hf Hf O O Hf Hf O O O O O Hf Hf O O O O Hf Hf O O O O Hf Hf O O O O Hf Hf O O Hf Hf O Hf Hf O O O Hf O O Eu O Eu O La O O La O La La O O O O Eu Eu O O", "tags": "00000101101101110010101010110010110000110110010101101101111000011010010022122212111111222121212112212111221211122211112212211211122222211221221111111111111111111111", "positions_angstrom": [[2.89, 8.423, 6.039], [7.888, 6.806, 6.387], [8.286, 2.009, 7.365], [9.665, 8.575, 5.891], [4.387, 8.602, 5.463], [1.124, 7.366, 17.509], [6.776, 9.222, 8.92], [4.106, 3.51, 10.018], [8.938, 8.36, 13.127], [8.072, 8.752, 8.056], [8.241, 6.962, 12.758], [8.917, 6.402, 11.334], [1.938, 3.24, 7.106], [7.124, 0.046, 9.752], [10.345, 4.08, 12.798], [8.379, 5.417, 10.108], [1.843, 8.073, 8.58], [3.144, 2.26, 6.626], [6.08, 6.908, 10.913], [1.388, 6.0, 6.58], [5.832, 1.929, 10.82], [4.971, 0.527, 5.873], [1.457, 2.186, 18.674], [1.742, 9.541, 5.681], [8.851, 3.938, 10.541], [8.966, 5.626, 8.575], [6.743, 5.564, 10.298], [9.311, 3.188, 11.897], [0.643, 9.047, 8.039], [0.4, 2.81, 6.801], [0.44, 1.01, 10.39], [2.182, 4.626, 6.343], [6.622, 7.156, 12.421], [1.933, 1.761, 10.546], [7.006, 9.18, 5.628], [5.868, 2.868, 6.318], [1.496, 6.551, 8.112], [10.315, 5.756, 6.283], [2.839, 3.196, 14.955], [6.631, 8.07, 9.98], [8.16, 8.385, 6.462], [6.063, 0.333, 10.928], [6.539, 0.01, 12.421], [10.125, 0.452, 6.411], [8.85, 5.644, 6.952], [0.31, 7.891, 16.208], [0.329, 9.528, 6.501], [2.354, 8.305, 10.086], [4.987, 1.571, 8.377], [9.94, 1.774, 11.458], [0.676, 5.896, 17.925], [9.874, 1.693, 7.383], [0.479, 10.038, 10.978], [4.692, 9.9, 10.643], [2.157, 7.042, 5.603], [3.922, 4.085, 15.735], [3.722, 8.569, 10.946], [4.488, 7.126, 10.86], [8.142, 6.003, 14.096], [5.635, 9.435, 7.793], [4.702, 1.822, 6.784], [6.578, 3.609, 8.679], [3.113, 8.473, 7.656], [1.336, 4.778, 12.628], [2.743, 7.419, 17.564], [1.97, 3.516, 8.69], [2.496, 3.254, 10.164], [10.328, 1.296, 8.867], [8.047, 4.34, 6.487], [5.408, 2.726, 9.466], [7.188, 3.207, 7.209], [5.518, 9.542, 6.18], [3.495, 2.15, 22.709], [10.494, 0.68, 24.102], [1.681, 0.495, 15.645], [6.99, 2.15, 22.714], [5.239, 4.638, 24.479], [5.245, 7.079, 24.53], [2.897, 4.512, 18.386], [5.246, 9.887, 24.475], [8.471, 8.59, 20.819], [2.792, 10.356, 17.331], [6.404, 0.763, 20.03], [4.068, 8.78, 16.625], [6.858, 4.849, 16.505], [0.108, 2.48, 20.304], [10.491, 4.678, 22.522], [10.489, 7.401, 22.717], [10.499, 9.929, 22.518], [8.604, 2.269, 20.826], [1.747, 9.884, 24.473], [4.873, 4.958, 17.28], [3.492, 4.679, 22.523], [0.978, 3.925, 17.573], [10.492, 2.153, 22.716], [6.763, 2.906, 19.87], [2.812, 8.973, 19.947], [3.492, 7.399, 22.719], [8.74, 4.638, 24.477], [5.018, 3.265, 20.869], [6.996, 7.397, 22.711], [1.631, 10.381, 18.947], [8.431, 4.684, 17.955], [1.832, 3.319, 20.915], [1.746, 1.826, 24.525], [3.495, 0.68, 24.1], [3.447, 2.926, 19.63], [8.738, 7.082, 24.537], [7.627, 1.647, 15.344], [1.602, 2.75, 15.969], [10.046, 3.887, 19.034], [3.498, 9.924, 22.518], [6.993, 5.931, 24.106], [8.741, 3.268, 23.004], [7.494, 4.827, 19.758], [8.24, 10.108, 18.501], [8.133, 6.848, 17.887], [9.701, 4.128, 16.421], [6.991, 0.682, 24.105], [8.742, 8.518, 23.002], [5.286, 8.21, 20.839], [1.74, 4.634, 24.478], [8.746, 9.89, 24.47], [5.122, 3.159, 18.348], [9.562, 9.163, 17.253], [1.742, 8.515, 23.002], [8.16, 2.79, 12.942], [5.222, 9.486, 18.211], [7.679, 2.716, 18.103], [5.24, 1.831, 24.532], [5.241, 3.27, 23.004], [5.245, 8.516, 23.003], [1.736, 7.076, 24.531], [6.993, 9.927, 22.521], [10.488, 5.93, 24.107], [4.7, 9.972, 20.035], [10.401, 0.491, 20.004], [1.743, 3.268, 23.002], [3.489, 5.929, 24.109], [5.095, 6.976, 16.313], [8.74, 1.83, 24.531], [6.993, 4.675, 22.523], [8.35, 0.021, 20.427], [3.332, 0.943, 19.806], [0.253, 0.214, 17.121], [7.191, 7.163, 15.869], [1.894, 4.359, 11.158], [6.827, 0.575, 17.031], [8.108, 9.287, 15.916], [8.563, 0.299, 13.694], [1.262, 6.337, 12.849], [5.141, 6.116, 18.989], [0.879, 8.581, 12.783], [3.238, 8.864, 12.437], [4.475, 10.425, 13.636], [3.314, 6.69, 20.031], [2.836, 9.393, 15.036], [3.248, 1.651, 14.591], [5.473, 9.85, 15.589], [0.57, 8.492, 18.633], [8.174, 3.769, 14.885], [7.056, 6.975, 20.01], [0.366, 0.068, 14.246], [2.304, 3.989, 13.678]]}, "structure_after_r2SCAN": {"cell_angstrom": [10.5, 10.5, 30.0], "elements": "Si O O O O Si Si O O O Si O Si O O Si Si O Si Si O O O O O O O Si O O Si O O O O O O O Si O Si Si O O Si O Si O O O O Si O O O O Si O O O Si O O Si O O Si O O Si Si Si O Hf Hf O O O O O O O O Hf O Hf O O O O O Hf O Hf O Hf O O O O O Hf Hf O O Hf Hf O O O O O Hf Hf O O O O Hf Hf O O O O Hf Hf O O O O Hf Hf O O Hf Hf O Hf Hf O O O Hf O O Eu O Eu O La O O La O La La O O O O Eu Eu O O", "tags": "00000101101101110010101010110010110000110110010101101101111000011010010022122212111111222121212112212111221211122211112212211211122222211221221111111111111111111111", "positions_angstrom": [[2.89, 8.423, 6.039], [7.888, 6.806, 6.387], [8.286, 2.009, 7.365], [9.665, 8.575, 5.891], [4.387, 8.602, 5.463], [0.806, 7.659, 17.472], [6.776, 9.222, 8.92], [4.11, 3.549, 10.014], [8.851, 8.502, 13.081], [8.072, 8.752, 8.056], [8.171, 7.092, 12.711], [8.846, 6.478, 11.314], [1.938, 3.24, 7.106], [7.098, -0.012, 9.844], [10.373, 4.142, 12.71], [8.343, 5.452, 10.106], [1.843, 8.073, 8.58], [3.144, 2.26, 6.626], [6.006, 6.904, 10.881], [1.388, 6.0, 6.58], [5.78, 1.911, 10.811], [4.971, 0.527, 5.873], [1.141, 2.517, 18.618], [1.742, 9.541, 5.681], [8.82, 3.979, 10.546], [8.966, 5.626, 8.575], [6.698, 5.544, 10.332], [9.307, 3.232, 11.891], [0.643, 9.047, 8.039], [0.4, 2.81, 6.801], [0.439, 1.067, 10.406], [2.182, 4.626, 6.343], [6.557, 7.282, 12.358], [1.899, 1.884, 10.611], [7.006, 9.18, 5.628], [5.868, 2.868, 6.318], [1.496, 6.551, 8.112], [10.315, 5.756, 6.283], [2.684, 3.435, 14.948], [6.523, 7.996, 9.86], [8.16, 8.385, 6.462], [5.96, 0.307, 10.942], [6.353, 0.027, 12.47], [10.125, 0.452, 6.411], [8.85, 5.644, 6.952], [0.022, 8.183, 16.151], [0.329, 9.528, 6.501], [2.321, 8.301, 10.087], [4.987, 1.571, 8.377], [9.877, 1.804, 11.424], [0.346, 6.187, 17.882], [9.874, 1.693, 7.383], [0.567, 10.108, 11.013], [4.607, 9.879, 10.634], [2.157, 7.042, 5.603], [3.803, 4.26, 15.741], [3.651, 8.543, 10.986], [4.41, 7.097, 10.887], [8.001, 6.172, 14.069], [5.635, 9.435, 7.793], [4.702, 1.822, 6.784], [6.578, 3.609, 8.679], [3.113, 8.473, 7.656], [1.295, 4.947, 12.555], [2.424, 7.715, 17.544], [1.97, 3.516, 8.69], [2.492, 3.35, 10.174], [10.328, 1.296, 8.867], [8.047, 4.34, 6.487], [5.397, 2.738, 9.461], [7.188, 3.207, 7.209], [5.518, 9.542, 6.18], [3.171, 2.626, 22.617], [10.17, 1.155, 24.01], [1.416, 0.796, 15.603], [6.666, 2.625, 22.621], [4.916, 5.113, 24.386], [4.921, 7.554, 24.437], [2.616, 4.821, 18.292], [4.922, 10.362, 24.383], [8.184, 9.023, 20.778], [2.493, 10.639, 17.261], [6.084, 1.119, 19.869], [3.735, 9.03, 16.563], [6.579, 5.218, 16.527], [-0.203, 2.819, 20.244], [10.167, 5.153, 22.429], [10.165, 7.876, 22.624], [10.176, 10.404, 22.425], [8.291, 2.607, 20.735], [1.423, 10.359, 24.38], [4.594, 5.289, 17.263], [3.168, 5.154, 22.431], [0.684, 4.22, 17.515], [10.168, 2.628, 22.623], [6.442, 3.259, 19.762], [2.467, 9.358, 19.92], [3.169, 7.874, 22.627], [8.416, 5.113, 24.385], [4.714, 3.658, 20.8], [6.673, 7.872, 22.618], [1.308, 10.729, 18.861], [8.185, 5.074, 17.914], [1.519, 3.699, 20.835], [1.423, 2.301, 24.433], [3.171, 1.155, 24.008], [3.142, 3.281, 19.575], [8.415, 7.557, 24.444], [7.204, 1.854, 15.275], [1.39, 3.06, 15.919], [9.758, 4.219, 18.991], [3.175, 10.399, 22.426], [6.669, 6.406, 24.014], [8.417, 3.743, 22.912], [7.225, 5.149, 19.685], [7.961, 10.426, 18.428], [7.886, 7.231, 17.812], [9.43, 4.388, 16.402], [6.668, 1.157, 24.012], [8.418, 8.993, 22.909], [4.958, 8.628, 20.788], [1.416, 5.109, 24.385], [8.423, 10.366, 24.377], [4.842, 3.474, 18.328], [9.255, 9.444, 17.205], [1.418, 8.99, 22.909], [8.171, 2.871, 12.967], [4.848, 9.764, 18.152], [7.392, 3.08, 18.018], [4.916, 2.306, 24.439], [4.918, 3.745, 22.912], [4.922, 8.991, 22.91], [1.412, 7.551, 24.439], [6.669, 10.402, 22.428], [10.164, 6.405, 24.015], [4.356, 10.345, 19.942], [10.089, 0.844, 19.907], [1.419, 3.743, 22.909], [3.166, 6.404, 24.016], [4.732, 7.214, 16.288], [8.417, 2.306, 24.439], [6.67, 5.15, 22.43], [8.051, 0.422, 20.327], [3.021, 1.308, 19.687], [-0.032, 0.5, 17.061], [6.867, 7.487, 15.726], [1.934, 4.524, 11.115], [6.442, 0.91, 17.06], [7.876, 9.587, 15.817], [8.331, 0.443, 13.749], [1.11, 6.499, 12.785], [4.823, 6.443, 18.991], [0.797, 8.745, 12.923], [3.188, 8.866, 12.481], [4.238, 10.621, 13.58], [2.982, 7.046, 20.018], [2.519, 9.649, 14.973], [3.041, 1.872, 14.594], [5.199, 9.946, 15.511], [0.259, 8.802, 18.577], [7.859, 3.958, 14.892], [6.75, 7.322, 20.028], [0.133, 0.341, 14.218], [2.288, 4.266, 13.651]]}, "run_times": ["melt and quench of 2 cells with the learned potential PET-MAD, 64 runs (164 atoms): 2,066 to 4,894 s each on 4 vCPUs (AMD EPYC, Intel Xeon).", "r²SCAN relaxation in VASP, 127 runs (164 atoms): 2,316 to 6,812 s each on 16 vCPUs (AMD EPYC, Intel Xeon).", "HSE06 single point in VASP, 4 runs (164 atoms): 1,960 to 2,099 s each on 16 vCPUs (AMD EPYC)."]}